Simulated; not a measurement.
{"formula": "Li7Nb12O24", "space_group": "P-1", "property": "relaxed structure and formation energy", "method": {"name": "r²SCAN", "program": "dft", "known_error": "On oxides and halides in our tests, it missed measured formation enthalpies by 0.07 eV per atom and volumes by 1% on average. Its competing phases and elements may have used any of our builds. Put on one zero, their energies agreed within 0.13 meV per atom in nine of ten, but about one magnetic run in fifty ended in another state."}, "notes": ["A learned potential took the relaxation's first steps, and DFT finished it. No distortion of lower symmetry was looked for, except any that an order of spins or orbitals brings, so the crystal may be unstable against one.", "The hull is built from a list of measured and predicted phases of these elements, in the same method. Most of those were relaxed by a learned potential and then loosely by DFT, which in a few left the potential's cell as it was.", "In our tests the cohesive energies of 22 transition metals missed by 0.4 eV per atom on average, and a compound carries its elements' errors in proportion.", "The states at the Fermi level are averaged over about 0.1 eV.", "A label such as Li1 counts that element's sites, in the structure's order.", "The formation energy is relative to bcc Li, bcc Nb and O₂ molecules.", "Our list of phases has no other structure of this formula, so none was compared.", "The relaxed crystal is itself among the listed phases, one from the Materials Project.", "Without a U, r²SCAN can turn an insulating oxide or halide with moments into a metal.", "r²SCAN can give a metal moments that are too large, or that the real one lacks, and can choose the wrong order."], "caution": "Some of these results are doubtful; see the notes after them.", "values": {"formation_energy_eV_per_atom": -2.597, "energy_above_hull_meV_per_atom": 75, "cohesive_energy_eV_per_atom": 6.23, "band_gap_eV": 0.0, "states_at_fermi_level_per_eV_per_atom": 0.14, "unenhanced_sommerfeld_coefficient_mJ_per_K2_per_mol_of_atoms": 0.34, "density_g_per_cm3": 5.49, "volume_Å3_per_atom": 10.89, "magnetic_order": "ferromagnetic", "kind_of_order_is_decided_in_this_method": false, "net_moment_μB_per_formula_unit": 2.3, "dimensions_of_bonding": 3, "is_polar": false, "nearest_neighbours_Å": {"Nb–O": 2.05, "Li–O": 2.11}, "neighbours": {"Li1, Li2, Li3 and Li4": "6 O at 2.11 to 2.19 Å [LiO₆ octahedron, angles 82 to 100°]", "Nb1, Nb2, Nb5 and Nb6": "6 O at 2.05 to 2.15 Å and 6 Nb at 2.84 to 3.02 Å [NbO₆ trigonal prism]", "Nb3": "6 O at 2.05 to 2.10 Å and 2 Nb at 2.85 and 2.86 Å [NbO₆ trigonal prism]", "Nb4": "6 O (1 at 2.10, 3 at 2.12 and 2 at 2.14 Å) and 6 Nb (2 at 2.89, 2 at 2.93 and 2 at 2.95 Å) [NbO₆ trigonal prism]", "O1, O2, O3, O4, O5, O6, O10, O11 and O12": "3 Nb at 2.08 to 2.15 Å and 2 Li at 2.11 to 2.19 Å", "O7, O8 and O9": "3 Nb at 2.05 to 2.12 Å and 1 Li at 2.13 to 2.16 Å"}, "shortest_distances_of_other_pairs_Å": {"Li–Li": 2.85, "Li–Nb": 3.11}, "lowest_mixture_of_other_formulas": [{"formula": "LiNbO2", "space_group": "P6_3/mmc", "share_of_atoms": 0.651, "formation_energy_eV_per_atom": -2.607, "structure_is_from": "the Materials Project"}, {"formula": "NbO2", "space_group": "I4_1/a", "share_of_atoms": 0.349, "formation_energy_eV_per_atom": -2.793, "structure_is_from": "the Materials Project"}], "energy_above_that_mixture_meV_per_atom": 75}, "structure": {"cell": {"a": 5.083, "b": 8.796, "c": 10.859, "alpha": 82.25, "beta": 76.83, "gamma": 90}, "sites": [["Li", "1a", 0, 0, 0], ["Li", "2i", 0.0011, 0.3344, 0.999], ["Li", "2i", 0.2593, 0.0833, 0.4998], ["Li", "2i", 0.2597, 0.4169, 0.4996], ["Nb", "2i", 0.0391, 0.13, 0.2532], ["Nb", "2i", 0.0383, 0.4526, 0.2533], ["Nb", "2i", 0.0446, 0.7908, 0.2528], ["Nb", "2i", 0.4546, 0.708, 0.7521], ["Nb", "2i", 0.4696, 0.0425, 0.7534], ["Nb", "2i", 0.4691, 0.3729, 0.7532], ["O", "2i", 0.142, 0.6009, 0.3717], ["O", "2i", 0.1417, 0.942, 0.3715], ["O", "2i", 0.1603, 0.2713, 0.3726], ["O", "2i", 0.2221, 0.1883, 0.8696], ["O", "2i", 0.2253, 0.5192, 0.87], ["O", "2i", 0.2251, 0.8578, 0.8699], ["O", "2i", 0.2479, 0.6437, 0.1354], ["O", "2i", 0.2473, 0.9778, 0.1354], ["O", "2i", 0.2555, 0.3109, 0.135], ["O", "2i", 0.3437, 0.2278, 0.6317], ["O", "2i", 0.3592, 0.5543, 0.6305], ["O", "2i", 0.3588, 0.9026, 0.6306]], "relaxed_in": "r²SCAN", "before_relaxation": {"source": "a calculated one from the Materials Project", "space_group": "P-1", "cell": {"a": 5.147, "b": 8.926, "c": 11.021, "alpha": 82.24, "beta": 76.61, "gamma": 90}, "sites": [["Li", "1a", 0, 0, 0], ["Li", "2i", 0.0003, 0.3336, 0.9995], ["Li", "2i", 0.2532, 0.0834, 0.4999], ["Li", "2i", 0.2532, 0.4167, 0.4998], ["Nb", "2i", 0.0399, 0.1282, 0.2526], ["Nb", "2i", 0.0398, 0.4542, 0.2526], ["Nb", "2i", 0.0486, 0.7914, 0.2524], ["Nb", "2i", 0.452, 0.7078, 0.753], ["Nb", "2i", 0.4619, 0.0436, 0.7535], ["Nb", "2i", 0.4621, 0.3719, 0.7535], ["O", "2i", 0.1443, 0.5998, 0.3712], ["O", "2i", 0.1444, 0.9431, 0.3713], ["O", "2i", 0.1613, 0.2715, 0.3714], ["O", "2i", 0.2196, 0.1884, 0.8702], ["O", "2i", 0.2225, 0.52, 0.8706], ["O", "2i", 0.2225, 0.8564, 0.8706], ["O", "2i", 0.2525, 0.6429, 0.1352], ["O", "2i", 0.2525, 0.9787, 0.1352], ["O", "2i", 0.258, 0.3109, 0.1348], ["O", "2i", 0.3432, 0.2281, 0.632], ["O", "2i", 0.358, 0.5554, 0.6318], ["O", "2i", 0.358, 0.9007, 0.6318]]}}, "notes_on_the_results": {"notes": ["Through their 6 O, Li1 and Li2 each share edges with 2 Li and 6 Nb, and corners with 6 Nb. Through their 6 O, Li3 and Li4 each share edges with 3 Li and 6 Nb, and corners with 6 Nb. Through their 6 O, Nb1 to Nb3 each share edges with 4 Li and 6 Nb, and corners with 2 Li. Through their 6 O, Nb4 to Nb6 each share edges with 3 Li and 6 Nb, and corners with 5 Li.", "The magnetic order is undecided, since the lowest states are too close to rank with confidence.", "Its Fermi level lies about 1.4 eV below a gap of about 0.8 eV, with 5 holes between them for every 43 atoms."]}, "run_times": {"relaxation_and_ground_state": ["The learned potential PET-MAD, first guess at the structure, which DFT may not use (43 atoms): 20 s on 4 vCPUs (AMD EPYC).", "r²SCAN single point (43 atoms, 24 k-points, spin-polarised): 24 s on 16 vCPUs (AMD EPYC).", "r²SCAN single point (43 atoms, 192 k-points, spin-polarised): 6 s on one H100 GPU.", "r²SCAN relaxation (43 atoms, 90 k-points, spin-polarised, 8 steps): 8 s on one H100 GPU.", "r²SCAN single point, 19 runs: from 19 s (43 atoms, 72 k-points, light settings) to 2.8 min (86 atoms, 96 k-points, spin-polarised) on 16 vCPUs (AMD EPYC), summing to 17 min.", "r²SCAN relaxation (86 atoms, 48 k-points, spin-polarised, 6 steps): 2.7 min on 16 vCPUs (AMD EPYC).", "r²SCAN single point with band energies (43 atoms, 192 k-points, bands at 283 k-points, spin-polarised): 9 s on one H100 GPU.", "Together these used 5.5 vCPU-hours and 23 s of an H100."]}}